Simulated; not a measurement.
{"material": "amorphous SiO₂/largely crystalline HfO₂ with an oxide layer of 75% Ti and 25% Sn", "family": "dipole layers between amorphous silica and largely crystalline hafnia", "design": {"dopant": "Sn", "codopant": "Ti", "share": 75}, "added_cations_1e14_per_cm2": {"Sn": 1.81, "Ti": 5.44}, "method": "Learned potentials made this structure. NEP89 quenched the two films, and PET-MAD relaxed them, and then, with every mass set to 25 u, melted the middle of the stack at 5000 K, held it at 3200 K for 4.5 ps, cooled it to 1400 K in 9 ps and then to 100 K, and relaxed it. r²SCAN at 500 eV (PAW, Γ point, dipole correction) then relaxed it for up to 12 steps, towards 0.12 eV/Å. Atoms tagged 0 stayed where the potentials put them, and those tagged 2 moved as one body. The undoped stacks' and crystalline oxides' values were calculated beforehand in the DFT code, with the same PAW files. A threshold shift is the vacuum step of a blank, which is the same stack with a layer of HfO₂, less this stack's.", "check_against_measurements": "This method missed its check: for six elements, differences between mean shifts were 0.32 V off, where 0.25 was allowed and predicting no change gives 0.44. That supports a large change's direction, and not its size. The other quantities are unchecked. No measured shift was compared for Sn. Measured with Ti alone, in other stacks: about +0.25 V for 1 nm of its oxide (Maeng et al., Applied Physics Letters 96, 082905, 2010).", "limits": "There is no silicon channel, gate metal or fixed charge, and the layer was put at the interface by hand. The potentials have no explicit long-range electrostatics. PET-MAD's energies favour large dipoles more than r²SCAN's do, so it probably exaggerates differences between layers. The slab's free faces can set its gap. The melt's height is fixed by an assumed volume for each oxide, which the added thickness mostly repeats.", "note": "This is one small glass. Its step scatters from glass to glass by 0.6 to 1.2 V, depending on the layer, so only the mean of many is a prediction. A state's shares are as the DFT code divides it among the atoms, and another division would give other shares.", "zero_of_the_shifts": "The blank only adds HfO₂ to HfO₂, which should shift nothing, yet its vacuum step lies 0.26 ± 0.05 V from that of the stack with no layer, for an unknown cause. So the zero of these shifts is unsure by about that much, and those from the blank were mostly more negative than the measured ones. This layer's mean shift is negative from the blank and positive from the stack with no layer, so the calculation doesn't show which way it moves a threshold.", "threshold_shift_of_all_cells_V": {"mean": -0.15, "standard_error": 0.065, "cells": 123, "mean_from_the_stack_with_no_layer": 0.126}, "r2SCAN": {"vacuum_step_hafnia_less_silica_eV": -1.61, "slab_gap_eV": 3.005, "highest_filled_state_shares": {"Si": 0.0, "O": 0.95, "Hf": 0.04, "Ti": 0.01, "Sn": 0.0}, "lowest_empty_state_shares": {"Si": 0.02, "O": 0.43, "Hf": 0.03, "Ti": 0.19, "Sn": 0.33}, "threshold_shift_V": -0.322, "largest_force_left_eV_per_angstrom": 0.58, "dopants": {"Sn": {"effective_coordination_number": 5.14, "oxygen_bond_angstrom": 2.049, "share_of_its_oxygens_on_Si": 0.5, "share_of_its_oxygens_on_Hf": 0.7}, "Ti": {"effective_coordination_number": 4.26, "oxygen_bond_angstrom": 1.877, "share_of_its_oxygens_on_Si": 0.28, "share_of_its_oxygens_on_Hf": 0.68}}, "Si_O_Si_bridges": 41, "oxygens_on_one_Si": 14, "O_O_bonds": 0}, "structure_from_the_learned_potentials": {"cell_angstrom": [10.5, 10.5, 29.0], "elements": "Si O O O O Si Si O O O Si O Si O O Si Si O Si Si O O O O O O O Si O O Si O O O O O O O Si O Si Si O O Si O Si O O O O Si O O O O Si O O O Si O O Si O O Si O O Si Si Si O Hf Hf O O O O O O O O Hf O Hf O O O O O Hf O Hf O Hf O O O O O Hf Hf O O Hf Hf O O O O O Hf Hf O O O O Hf Hf O O O O Hf Hf O O O O Hf Hf O O Hf Hf O Hf Hf O O O Hf O O Ti Ti O Sn O O O O Sn Ti O O Ti O O O O O Ti O O Ti O", "tags": "000001011011011100101010101100101100001101100101011011011110000110100100221222121111112221212121122121112212111222111122122112111222222112212211111111111111111111111111", "positions_angstrom": [[2.89, 8.423, 5.807], [7.888, 6.806, 6.155], [8.286, 2.009, 7.133], [9.665, 8.575, 5.659], [4.387, 8.602, 5.231], [10.086, 2.115, 12.844], [6.776, 9.222, 8.688], [4.349, 3.769, 9.572], [0.625, 4.926, 12.627], [8.072, 8.752, 7.824], [3.228, 0.808, 11.528], [10.245, 4.013, 10.145], [1.938, 3.24, 6.874], [7.193, 0.19, 9.195], [0.065, 8.628, 18.022], [9.316, 5.335, 9.87], [1.843, 8.073, 8.348], [3.144, 2.26, 6.394], [9.952, 7.038, 13.926], [1.388, 6.0, 6.348], [6.053, 2.098, 10.589], [4.971, 0.527, 5.641], [3.815, 9.936, 14.534], [1.742, 9.541, 5.449], [8.106, 5.231, 10.979], [8.966, 5.626, 8.343], [0.031, 6.313, 10.448], [8.141, 4.684, 12.521], [0.643, 9.047, 7.807], [0.4, 2.81, 6.569], [10.077, 1.073, 10.233], [2.182, 4.626, 6.111], [5.201, 8.453, 12.653], [9.032, 3.353, 12.766], [7.006, 9.18, 5.396], [5.868, 2.868, 6.086], [1.496, 6.551, 7.88], [10.315, 5.756, 6.051], [4.811, 8.643, 14.257], [6.139, 8.497, 10.027], [8.16, 8.385, 6.23], [7.176, 0.927, 10.625], [6.203, 1.641, 14.11], [10.125, 0.452, 6.179], [8.85, 5.644, 6.72], [2.307, 4.525, 10.775], [0.329, 9.528, 6.269], [1.966, 8.263, 9.949], [4.987, 1.571, 8.145], [8.609, 1.603, 10.676], [4.185, 7.238, 14.694], [9.874, 1.693, 7.151], [2.805, 1.806, 10.308], [4.383, 10.314, 10.955], [2.157, 7.042, 5.371], [6.843, 10.332, 11.76], [5.611, 9.327, 11.375], [6.065, 9.317, 15.075], [8.662, 5.913, 13.566], [5.635, 9.435, 7.561], [4.702, 1.822, 6.552], [6.578, 3.609, 8.447], [3.113, 8.473, 7.424], [0.794, 4.946, 11.06], [9.364, 0.767, 13.359], [1.97, 3.516, 8.458], [2.82, 3.354, 9.804], [10.328, 1.296, 8.635], [8.047, 4.34, 6.256], [5.489, 2.716, 9.206], [7.188, 3.207, 6.977], [5.518, 9.542, 5.948], [3.526, 2.131, 21.941], [0.025, 0.66, 23.334], [5.445, 7.477, 18.576], [7.022, 2.13, 21.946], [5.271, 4.618, 23.711], [5.277, 7.059, 23.762], [7.043, 8.762, 18.068], [5.278, 9.867, 23.707], [8.805, 0.683, 19.054], [0.208, 7.8, 12.649], [10.244, 6.175, 18.627], [3.362, 10.028, 19.564], [5.302, 8.907, 20.128], [0.131, 4.471, 19.557], [0.023, 4.658, 21.754], [0.02, 7.382, 21.949], [0.031, 9.909, 21.75], [8.798, 8.734, 20.111], [1.778, 9.864, 23.705], [7.18, 10.034, 19.625], [3.523, 4.659, 21.755], [7.399, 4.99, 15.324], [0.024, 2.133, 21.948], [6.879, 4.622, 19.686], [1.708, 8.759, 20.104], [3.524, 7.379, 21.951], [8.772, 4.618, 23.709], [3.738, 1.07, 18.222], [7.028, 7.378, 21.943], [2.047, 2.376, 17.81], [8.757, 7.428, 17.977], [6.322, 1.207, 17.015], [1.778, 1.806, 23.757], [3.526, 0.66, 23.332], [2.327, 0.843, 14.562], [8.77, 7.062, 23.769], [1.622, 1.27, 16.336], [8.775, 3.856, 20.124], [2.104, 4.097, 16.248], [3.53, 9.904, 21.75], [7.024, 5.912, 23.338], [8.772, 3.248, 22.236], [8.455, 3.505, 15.893], [5.146, 6.353, 17.055], [5.228, 3.413, 20.152], [10.459, 3.008, 18.098], [7.023, 0.662, 23.337], [8.773, 8.498, 22.234], [1.537, 0.696, 19.219], [1.771, 4.614, 23.71], [8.778, 9.871, 23.702], [3.358, 4.536, 13.972], [3.761, 5.684, 15.865], [1.773, 8.495, 22.233], [3.777, 3.634, 18.171], [9.106, 0.598, 16.224], [5.475, 4.38, 15.512], [5.272, 1.811, 23.764], [5.273, 3.25, 22.236], [5.277, 8.496, 22.235], [1.768, 7.056, 23.763], [7.024, 9.908, 21.753], [0.019, 5.91, 23.339], [8.626, 2.142, 17.355], [1.867, 3.425, 20.054], [1.775, 3.248, 22.234], [3.521, 5.91, 23.341], [0.886, 9.963, 14.648], [8.772, 1.811, 23.763], [7.025, 4.656, 21.755], [10.494, 9.969, 19.549], [2.066, 10.256, 12.065], [2.262, 6.736, 16.883], [9.652, 10.106, 14.78], [0.96, 8.902, 11.374], [5.77, 0.956, 19.683], [4.846, 3.132, 13.997], [10.268, 9.973, 10.549], [7.366, 6.434, 19.065], [0.419, 6.143, 14.873], [6.979, 3.282, 18.209], [1.331, 4.39, 14.422], [5.314, 2.134, 18.418], [0.392, 1.847, 11.429], [0.836, 2.452, 13.907], [5.527, 0.609, 15.404], [4.984, 5.879, 19.756], [3.537, 1.745, 12.836], [3.502, 8.435, 18.366], [4.007, 1.846, 15.421], [8.13, 6.431, 16.43], [1.677, 7.361, 18.363], [9.22, 8.285, 14.683], [6.715, 4.429, 13.263], [3.552, 4.653, 19.726], [2.148, 5.868, 19.442]]}, "structure_after_r2SCAN": {"cell_angstrom": [10.5, 10.5, 29.0], "elements": "Si O O O O Si Si O O O Si O Si O O Si Si O Si Si O O O O O O O Si O O Si O O O O O O O Si O Si Si O O Si O Si O O O O Si O O O O Si O O O Si O O Si O O Si O O Si Si Si O Hf Hf O O O O O O O O Hf O Hf O O O O O Hf O Hf O Hf O O O O O Hf Hf O O Hf Hf O O O O O Hf Hf O O O O Hf Hf O O O O Hf Hf O O O O Hf Hf O O Hf Hf O Hf Hf O O O Hf O O Ti Ti O Sn O O O O Sn Ti O O Ti O O O O O Ti O O Ti O", "tags": "000001011011011100101010101100101100001101100101011011011110000110100100221222121111112221212121122121112212111222111122122112111222222112212211111111111111111111111111", "positions_angstrom": [[2.89, 8.423, 5.807], [7.888, 6.806, 6.155], [8.286, 2.009, 7.133], [9.665, 8.575, 5.659], [4.387, 8.602, 5.231], [10.184, 2.219, 12.802], [6.776, 9.222, 8.688], [4.364, 3.747, 9.594], [0.724, 5.13, 12.549], [8.072, 8.752, 7.824], [3.289, 0.773, 11.416], [10.263, 4.091, 10.118], [1.938, 3.24, 6.874], [7.19, 0.192, 9.19], [0.536, 8.84, 17.618], [9.343, 5.42, 9.873], [1.843, 8.073, 8.348], [3.144, 2.26, 6.394], [10.072, 7.088, 14.023], [1.388, 6.0, 6.348], [6.069, 2.084, 10.593], [4.971, 0.527, 5.641], [3.919, 9.925, 14.35], [1.742, 9.541, 5.449], [8.176, 5.375, 11.022], [8.966, 5.626, 8.343], [0.09, 6.4, 10.394], [8.267, 4.814, 12.564], [0.643, 9.047, 7.807], [0.4, 2.81, 6.569], [10.086, 1.093, 10.228], [2.182, 4.626, 6.111], [5.265, 8.37, 12.572], [9.177, 3.478, 12.668], [7.006, 9.18, 5.396], [5.868, 2.868, 6.086], [1.496, 6.551, 7.88], [10.315, 5.756, 6.051], [4.876, 8.604, 14.162], [6.185, 8.44, 9.995], [8.16, 8.385, 6.23], [7.198, 0.914, 10.628], [6.312, 1.555, 13.823], [10.125, 0.452, 6.179], [8.85, 5.644, 6.72], [2.326, 4.462, 10.775], [0.329, 9.528, 6.269], [1.985, 8.28, 9.946], [4.987, 1.571, 8.145], [8.62, 1.613, 10.679], [4.28, 7.201, 14.626], [9.874, 1.693, 7.151], [2.831, 1.737, 10.191], [4.44, 10.263, 10.888], [2.157, 7.042, 5.371], [6.892, 10.278, 11.728], [5.664, 9.276, 11.324], [6.148, 9.262, 14.978], [8.801, 6.024, 13.604], [5.635, 9.435, 7.561], [4.702, 1.822, 6.552], [6.578, 3.609, 8.447], [3.113, 8.473, 7.424], [0.844, 5.014, 10.979], [9.488, 0.862, 13.33], [1.97, 3.516, 8.458], [2.835, 3.311, 9.779], [10.328, 1.296, 8.635], [8.047, 4.34, 6.256], [5.505, 2.702, 9.207], [7.188, 3.207, 6.977], [5.518, 9.542, 5.948], [4.012, 2.322, 21.468], [0.511, 0.852, 22.862], [5.905, 7.769, 17.915], [7.507, 2.322, 21.473], [5.757, 4.809, 23.238], [5.762, 7.251, 23.289], [7.552, 8.995, 17.523], [5.763, 10.059, 23.234], [9.239, 0.939, 18.776], [0.079, 8.002, 12.721], [10.726, 6.44, 18.243], [3.941, 10.342, 19.09], [5.874, 8.973, 19.663], [0.571, 4.708, 19.17], [0.508, 4.85, 21.281], [0.506, 7.573, 21.476], [0.517, 10.101, 21.277], [9.269, 8.954, 19.65], [2.264, 10.056, 23.232], [7.633, 10.181, 19.174], [4.009, 4.851, 21.283], [7.49, 4.914, 15.438], [0.509, 2.325, 21.475], [7.337, 4.952, 19.207], [2.285, 8.897, 19.579], [4.01, 7.571, 21.479], [9.258, 4.81, 23.237], [4.136, 1.512, 17.884], [7.514, 7.569, 21.47], [2.433, 2.651, 17.475], [9.211, 7.632, 17.41], [6.6, 1.325, 16.686], [2.264, 1.998, 23.285], [4.012, 0.852, 22.86], [2.457, 0.886, 14.415], [9.256, 7.254, 23.296], [1.808, 1.39, 16.175], [9.188, 4.083, 19.631], [2.36, 4.243, 16.033], [4.016, 10.096, 21.278], [7.51, 6.103, 22.865], [9.258, 3.44, 21.764], [8.782, 3.439, 15.471], [5.947, 6.312, 16.52], [5.703, 3.684, 19.661], [10.864, 3.237, 17.739], [7.509, 0.854, 22.864], [9.259, 8.689, 21.761], [2.045, 0.879, 18.92], [2.257, 4.806, 23.237], [9.264, 10.062, 23.229], [3.596, 4.557, 13.794], [4.152, 5.557, 15.775], [2.259, 8.687, 21.761], [4.148, 4.093, 17.714], [9.491, 0.686, 16.126], [5.602, 4.091, 15.442], [5.758, 2.003, 23.291], [5.759, 3.442, 21.763], [5.763, 8.688, 21.762], [2.254, 7.248, 23.291], [7.51, 10.099, 21.28], [0.505, 6.102, 22.867], [9.112, 2.389, 17.078], [2.303, 3.608, 19.566], [2.26, 3.44, 21.761], [4.007, 6.101, 22.868], [1.046, 9.987, 14.534], [9.258, 2.002, 23.29], [7.511, 4.847, 21.282], [10.946, 10.222, 19.092], [2.106, 10.271, 11.989], [3.006, 6.805, 17.009], [9.835, 10.155, 14.713], [0.956, 8.93, 11.359], [6.095, 1.071, 19.278], [5.02, 3.099, 13.788], [10.272, 9.992, 10.539], [7.8, 6.777, 18.679], [0.735, 6.254, 14.795], [7.377, 3.632, 17.648], [1.565, 4.516, 14.227], [5.758, 2.365, 18.043], [0.438, 1.895, 11.363], [0.995, 2.577, 13.781], [5.676, 0.601, 15.203], [5.337, 6.205, 19.168], [3.627, 1.766, 12.674], [4.31, 9.068, 17.674], [4.168, 1.819, 15.215], [8.727, 6.101, 16.371], [1.942, 7.486, 18.204], [9.468, 8.234, 15.11], [6.852, 4.504, 13.305], [3.955, 5.012, 19.307], [2.385, 6.094, 19.416]]}, "run_times": ["melt and quench of 2 cells with the learned potential PET-MAD, 64 runs (168 atoms): 2,200 to 5,316 s each on 4 vCPUs (AMD EPYC, Intel Xeon).", "r²SCAN relaxation, 128 runs (168 atoms): 105 to 1,274 s each on 16 vCPUs (AMD EPYC, Intel Xeon).", "HSE06 single point, 4 runs (168 atoms): 670 to 1,073 s each on 16 vCPUs (AMD EPYC, Intel Xeon)."]}